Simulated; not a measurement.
{"formula": "MgNi3As2", "space_group": "C2/m", "property": "Bader charges", "method": {"name": "r²SCAN, with Bader's analysis of the density", "program": "our DFT code", "known_error": "In our tests on over 100 crystals, our DFT code's and VASP's mean charges of an element differed by 0.01 e in the median, and by about 0.3 e at most, in perchlorates, where our DFT code's match a calculation with all the electrons."}, "notes": ["Sites are numbered by element in the order of the structure's list, and are given only where an element's atoms differ by 0.05 e or more.", "A Bader charge is not an oxidation state: in a salt it's usually smaller, and in an alloy it also counts how the atoms share the space.", "Our own script averages the atoms' charges, and gives any maximum of the density on a bond between two like atoms of a non-metal or metalloid to those atoms.", "Electrons between the atoms, as in an electride, count as an atom's unless the density has a maximum there."], "values": {"mean_charges_e": {"Mg": 1.66, "Ni": -0.08, "As": -0.71}, "charges_of_unlike_sites_e": {"Ni1": -0.01, "Ni2": -0.02, "Ni3": -0.11, "Ni4": -0.09, "Ni5": -0.14, "As1": -0.64, "As2": -0.6, "As3": -0.89}, "mean_basin_volumes_Å3": {"Mg": 6.0, "Ni": 12.9, "As": 19.5}}, "structure": {"cell": {"a": 15.459, "b": 3.658, "c": 9.234, "beta": 106.25}, "sites": [["Mg", "2a", 0, 0, 0], ["Mg", "4i", 0.1599, 0, 0.7056], ["Ni", "2d", 0, 0.5, 0.5], ["Ni", "4i", 0.0445, 0, 0.3232], ["Ni", "4i", 0.2197, 0, 0.3887], ["Ni", "4i", 0.3174, 0, 0.0338], ["Ni", "4i", 0.3885, 0, 0.81], ["As", "4i", 0.1951, 0, 0.1332], ["As", "4i", 0.3615, 0, 0.5417], ["As", "4i", 0.456, 0, 0.2162]], "relaxed_in": "r²SCAN", "starting_structure": "a calculated one from the Alexandria database"}, "ground_state": {"method": "r²SCAN", "program": "our DFT code", "energy_above_hull_meV_per_atom": 12, "magnetic_order": "none"}, "run_times": {"this_property": ["Our DFT code, r²SCAN single point with Bader charges (18 atoms, 432 k-points): 2.1 min on 16 vCPUs (Intel Xeon)."]}}